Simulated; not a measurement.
{"formula": "PtAu2Zn2", "space_group": "Cmmm", "property": "electric field gradients and quadrupole couplings", "method": {"name": "r²SCAN", "program": "dft", "known_error": "These runs use's own PAW data, which differ from the ground state's."}, "notes": ["The gradients are for atoms at rest. Vzz is the tensor's principal value of largest size. A coupling is the size of eQVzz/h, for the isotope's tabulated quadrupole moment Q (Stone, IAEA, INDC(NDS)-0833, 2021).", "Spin–orbit coupling is left out, which can move the gradients at and beside Pt and Au. In our tests it moved some heavy elements' by next to nothing, and Bi's in Bi₂Se₃ by over half.", "We haven't compared a gradient at Pt with measurement, so the known error doesn't cover it."], "caution": "Some of these results are doubtful; see the notes after them.", "values": {"sites": {"Pt": {"Vzz_1e21_V_per_m2": -15.0, "asymmetry": 0.96}, "Au": {"Vzz_1e21_V_per_m2": -10.5, "asymmetry": 0.77, "Vzz_axis": "along b (towards a neighbouring Pt)", "isotope": "197Au", "quadrupole_coupling_size_MHz": 139, "highest_NQR_line_MHz": 76.4}, "Zn": {"Vzz_1e21_V_per_m2": -2.61, "asymmetry": 0.61, "isotope": "67Zn", "quadrupole_coupling_size_MHz": 7.71, "highest_NQR_line_MHz": 2.17}}}, "structure": {"cell": {"a": 3.528, "b": 15.833, "c": 2.836}, "sites": [["Pt", "2a", 0, 0, 0], ["Au", "4i", 0, 0.1822, 0], ["Zn", "4j", 0, 0.4112, 0.5]], "relaxed_in": "r²SCAN", "starting_structure": "a calculated one from the Alexandria database"}, "ground_state": {"method": "r²SCAN", "program": "dft", "energy_above_hull_meV_per_atom": 22, "magnetic_order": "none"}, "notes_on_the_results": {"notes": ["By Löwdin's projections in the DFT code, Au's d orbitals hold 9.76 electrons, and dxy + dx²−y² − (dxz + dyz)/2 − dz² is +0.01, with z along the axis of Vzz. These counts move charge from anions to cations, so they compare only between sites with like neighbours, and to about 0.03 electron. A positive imbalance makes Vzz more positive, but uneven p orbitals, which aren't counted, often outweigh it.", "The gradient at Pt is what is left of large parts that cancel.", "The gradient at Au is less sure than the known error says. Those of linear gold(I) were 11 to 38% too small, and those of square-planar gold(III) up to 1.9 mm/s off, most of all where the measured one is near zero.", "At Pt and Zn, a coarser mesh of k-points may change the gradient by up to a quarter, or by 0.04 × 10²¹ V/m² where it is small.", "Where the asymmetry is near 1, Vzz's sign and axis say little."]}, "run_times": {"this_property": ["r²SCAN single point with electric field gradients (5 atoms, 5,120 k-points): 2.2 min on 4 vCPUs (Intel Xeon).", "r²SCAN single point with electric field gradients on a coarser k-mesh as a check (5 atoms, 2,304 k-points): 32 s on 4 vCPUs (Intel Xeon).", "r²SCAN single point (5 atoms, 1,152 k-points): 26 s on 4 vCPUs (AMD EPYC).", "Together these used 13 vCPU-minutes."]}}